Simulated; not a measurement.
{"formula": "BaNi2Ga2", "space_group": "Fddd", "property": "orbital make-up of the electronic states", "method": {"name": "r²SCAN, with Löwdin's projections of the states", "program": "our DFT code", "known_error": "In our tests on 61 crystals, our DFT code and VASP agreed within 0.05 eV on a centre and 1 point on a share nine times in ten, but another choice of orbitals often changes a share by 10 to 60% of itself, and typically moves a centre by 0.1 eV, or by 0.3 for an early metal's d and 0.7 for a metal's p."}, "notes": ["Our DFT code projects the states on free atoms' orbitals, made orthogonal by Löwdin's method, and our own script averages over energy, so counts and shares are approximate.", "A shell's centre is the mean energy of the middle 80% of its filled states, over all its element's atoms, and its marks are the means around their 10% and 90% points. Its count includes its share of the bonds, so a formally empty shell has one too.", "Energies are from the Fermi level, and states are counted down to −12 eV, or −17 for Ba 5p, Ga 4s and Ga 4p. A shell may have gaps between its marks, so its centre is a mean and needn't be a level. Weight in a distant band can pull a mark far out, and the centre too.", "Densities of states are of both spins, and are converged to about 5%, except beside narrow peaks and in dips. Those at the Fermi level are averaged over about 0.1 eV, so beside a steep edge they take in its tail.", "The rest of the states lies in shells that aren't named, such as most elements' outer s, or in no orbital, as between the atoms. Most metals' empty p shells aren't projected on, so their neighbours' counts and shares take in part of that weight.", "The empty d shell of Ba is projected on for the shares, and not for the counts.", "The d shell of Ba is wide enough to take in part of the neighbours' states, so its weight at the Fermi level can be too high.", "These states are calculated without spin–orbit coupling, which would split Ba 5p."], "structure": {"origin_choice": 2, "cell": {"a": 6.278, "b": 10.82, "c": 11.917}, "sites": [["Ba", "8a", 0.125, 0.125, 0.125], ["Ni", "16g", 0.125, 0.125, 0.5083], ["Ga", "16f", 0.125, 0.448, 0.125]], "relaxed_in": "r²SCAN", "starting_structure": "a calculated one from the Alexandria database"}, "values": {"filled_shells": {"Ba 5p": {"electrons_per_atom": 5.9, "centre_eV": -13.55, "lower_mark_eV": -13.8, "upper_mark_eV": -12.8}, "Ni 3d": {"electrons_per_atom": 8.9, "centre_eV": -1.87, "lower_mark_eV": -2.8, "upper_mark_eV": -1.1}, "Ga 4s": {"electrons_per_atom": 1.5, "centre_eV": -6.42, "lower_mark_eV": -8.0, "upper_mark_eV": -2.8}, "Ga 4p": {"electrons_per_atom": 2.5, "centre_eV": -2.45, "lower_mark_eV": -6.3, "upper_mark_eV": -0.5}}, "states_at_the_fermi_level_per_eV_per_atom": 0.61, "mean_states_per_eV_per_atom_in_ranges_from_the_fermi_level": {"−1.5 to 0 eV": 0.82, "−0.3 to 0 eV": 0.55, "0 to 0.3 eV": 0.65, "0 to 1.5 eV": 0.59}, "shares_at_the_fermi_level_percent": {"Ni 3d": 36, "Ga 4p": 34, "Ba 5d": 17, "Ga 4s": 4, "the rest": 9}, "states_at_the_fermi_level_per_eV_per_atom_of_its_element": {"Ba 5d": 0.53, "Ni 3d": 0.54, "Ga 4s": 0.064, "Ga 4p": 0.52}}, "ground_state": {"method": "r²SCAN", "program": "our DFT code", "energy_above_hull_meV_per_atom": 52, "magnetic_order": "none"}, "notes_on_the_results": {"notes": ["Within 1.5 eV of the Fermi level the density of states, per eV and atom and averaged over about 0.1 eV, is highest (3.88) at the lower end of that range. Within 1.5 eV of the Fermi level it is lowest (0.34) at the upper end of that range.", "The remaining notes are on the crystal's structure and ground state.", "Another structure of this formula, one built by analogy with a form of BaPt₂Ga₂, in space group P2_1/c, lies 27 meV per atom below the crystal."]}, "run_times": {"this_property": ["Our DFT code, r²SCAN single point with density of states, 2 runs (10 atoms, 7×7×7 k-mesh, 13×13×13 k-mesh for the density of states): 61 to 90 s each on 16 vCPUs (Intel Xeon).", "Of these, the runs added for the analysis of the shells (methods run: r²SCAN) used 16 vCPU-minutes.", "Of these, the runs added for the analysis of the Fermi level (methods run: r²SCAN) used 24 vCPU-minutes.", "A calculation may also rest on runs that weren't added for it."]}}